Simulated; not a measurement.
{"formula": "CmIr3P", "space_group": "I4mm", "property": "relaxed structure and formation energy", "method": {"name": "r²SCAN", "program": "dft", "known_error": "On compounds of Pa to Cm in our tests, with or without rVV10, it missed over 50 measured formation enthalpies by 0.07 to 0.08 eV per atom and 147 volumes by 2.2% on average."}, "notes": ["DFT took every step of the relaxation. No distortion of lower symmetry was looked for, except any that an order of spins or orbitals brings, so the crystal may be unstable against one.", "The values with spin–orbit coupling rest on a further run, with no atom moved and the spins started along c. All the others leave it out. With Pa to Cm we haven't tested the coupling's effect on the formation energy against measurement, and it can differ much between functionals and between programs.", "The hull is built from a list of measured and predicted phases of these elements, in the same method. Most of those were relaxed by a learned potential and then loosely by DFT, which in a few left the potential's cell as it was.", "In our tests the cohesive energies of 22 transition metals missed by 0.4 eV per atom on average, and a compound carries its elements' errors in proportion.", "In our tests the cohesive energies of Th to Cm missed by up to 1 eV per atom.", "The density takes Cm's mass number as 247.", "The states at the Fermi level are averaged over about 0.1 eV.", "A label such as Ir1 counts that element's sites, in the structure's order.", "Our list of phases has no other structure of this formula, so none was compared.", "Nearly all the compounds of Cm from which the hull is built are copies of like elements' compounds, so a missing competing phase is likelier than usual.", "Curium has no stable isotope, so this crystal is radioactive.", "r²SCAN can choose the wrong magnetic order in a metal."], "caution": "Some of these results are doubtful; see the notes after them.", "structure": {"cell": {"a": 3.996, "c": 10.562}, "sites": [["Cm", "2a", 0, 0, 0], ["Ir", "2a", 0, 0, 0.4194], ["Ir", "4b", 0, 0.5, 0.2452], ["P", "2a", 0, 0, 0.6308]], "relaxed_in": "r²SCAN", "before_relaxation": {"source": "a guess, made by putting other elements into another crystal's structure, with its cell estimated from like compounds, by learned potentials and a fit to DFT's volumes", "space_group": "I4mm", "cell": {"a": 4.004, "c": 10.533}, "sites": [["Cm", "2a", 0, 0, 0], ["Ir", "2a", 0, 0, 0.4142], ["Ir", "4b", 0, 0.5, 0.242], ["P", "2a", 0, 0, 0.6259]]}}, "values": {"formation_energy_eV_per_atom": -0.81, "energy_above_hull_meV_per_atom": 0, "cohesive_energy_eV_per_atom": 6.52, "band_gap_eV": 0.0, "states_at_fermi_level_per_eV_per_atom": 0.56, "unenhanced_sommerfeld_coefficient_mJ_per_K2_per_mol_of_atoms": 1.32, "density_g_per_cm3": 16.83, "volume_Å3_per_atom": 16.87, "magnetic_order": "ferromagnetic", "kind_of_order_is_decided_in_this_method": false, "net_moment_μB_per_formula_unit": 6.75, "formation_energy_with_spin_orbit_eV_per_atom": -0.799, "band_gap_with_spin_orbit_eV": 0.0, "states_at_fermi_level_with_spin_orbit_per_eV_per_atom": 0.62, "dimensions_of_bonding": 3, "is_polar": true, "nearest_neighbours_Å": {"Ir–P": 2.23, "Cm–Ir": 2.95}, "neighbours": {"Cm": "12 Ir (4 at 2.95, 4 at 3.27 and 4 at 3.35 Å) and 4 P at 3.15 Å", "Ir1": "1 P at 2.23 Å, 4 Ir at 2.72 Å and 4 Cm at 2.95 Å", "Ir2": "2 P at 2.34 Å (118° apart), 6 Ir (2 at 2.72 and 4 at 2.83 Å) and 4 Cm (2 at 3.27 and 2 at 3.35 Å)", "P": "5 Ir (1 at 2.23 and 4 at 2.34 Å) and 4 Cm at 3.15 Å"}, "shortest_distances_of_other_pairs_Å": {"Cm–Cm": 4.0}, "lowest_mixture_of_other_formulas": [{"formula": "CmIr5P2", "space_group": "Immm", "share_of_atoms": 0.64, "formation_energy_eV_per_atom": -0.7, "structure_is_by_analogy": true}, {"formula": "CmIr2", "space_group": "Fd-3m", "share_of_atoms": 0.24, "formation_energy_eV_per_atom": -0.771}, {"formula": "CmIrP", "space_group": "P2_13", "share_of_atoms": 0.12, "formation_energy_eV_per_atom": -1.238, "structure_is_by_analogy": true}], "energy_above_that_mixture_meV_per_atom": -29}, "notes_on_the_results": {"notes": ["Through its 4 P, Cm shares edges with 4 Cm, and corners with 4 Cm (Cm–P–Cm 128°). That count leaves out Ir.", "The formation energy is relative to antiferromagnetic distorted double hcp Cm, fcc Ir and black P (measured enthalpies usually start from red P or else from white P, which lies higher).", "The relaxed crystal is itself among the listed phases, one built by analogy with a form of SmIr₃P.", "The magnetic order is undecided, since the lowest states are too close to rank with confidence."]}, "run_times": {"relaxation_and_ground_state": ["r²SCAN single point, 8 runs (spin-polarised): from 8 s (5 atoms, 128 k-points) to 39 s (5 atoms, 1,176 k-points) on 4 vCPUs (AMD EPYC), summing to 2.8 min.", "r²SCAN single point, 3 runs (spin-polarised): from 12 s (10 atoms, 288 k-points, light settings) to 75 s (20 atoms, 144 k-points, light settings) on 16 vCPUs, summing to 2.5 min.", "r²SCAN relaxation (5 atoms, 512 k-points, spin-polarised, 6 steps): 78 s on 4 vCPUs (AMD EPYC).", "r²SCAN relaxation (10 atoms, 588 k-points, spin-polarised, 4 steps): 3.6 min on 16 vCPUs (Intel Xeon).", "r²SCAN single point with band energies (5 atoms, 1,176 k-points, bands at 284 k-points, spin-polarised): 62 s on 16 vCPUs (Intel Xeon).", "r²SCAN single point with density of states (5 atoms, 243 k-points, 1,944-point k-mesh for the density of states, spin-polarised): 22 s on 4 vCPUs (AMD EPYC).", "r²SCAN+SOC single point with density of states (5 atoms, 243 k-points, 1,944-point k-mesh for the density of states): 55 s on 16 vCPUs (Intel Xeon).", "Together these used 2.4 vCPU-hours."]}}